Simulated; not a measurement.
{"formula": "Y2NiAg", "space_group": "P4/mmm", "property": "electric field gradients and quadrupole couplings", "method": {"name": "r²SCAN", "program": "our DFT code", "known_error": "In our tests on 74 crystals, 83 quadrupole couplings of various elements lay typically 10% from the measured ones, and within 25% four times in five, though small ones can be far off."}, "notes": ["The gradients are for atoms at rest. Vzz is the tensor's principal value of largest size. A coupling is the size of eQVzz/h, for the isotope's tabulated quadrupole moment Q (Stone, IAEA, INDC(NDS)-0833, 2021).", "The gradient at Ni is less sure than the known error says. In our repeats of gradients over 0.3 × 10²¹ V/m² that passed our other checks, our DFT code's and VASP's sizes differed by over a quarter at 17 of 48 sites of Ni and 12 of 44 of Ir, against 4% of all others."], "caution": "Some of these results are doubtful; see the notes after them.", "values": {"sites": {"Y": {"Vzz_1e21_V_per_m2": -0.26, "asymmetry": 0.0}, "Ni": {"Vzz_1e21_V_per_m2": 0.6, "asymmetry": 0.0, "Vzz_axis": "along c", "isotope": "61Ni", "quadrupole_coupling_size_MHz": 2.37, "highest_NQR_line_MHz": 1.18}, "Ag": {"Vzz_1e21_V_per_m2": -1.31, "asymmetry": 0.0}}}, "structure": {"cell": {"a": 3.45, "c": 7.203}, "sites": [["Y", "2g", 0, 0, 0.2274], ["Ni", "1c", 0.5, 0.5, 0], ["Ag", "1d", 0.5, 0.5, 0.5]], "relaxed_in": "r²SCAN", "starting_structure": "a calculated one from the Alexandria database"}, "ground_state": {"method": "r²SCAN", "program": "our DFT code", "energy_above_hull_meV_per_atom": 34, "magnetic_order": "none"}, "notes_on_the_results": {"notes": ["At Ni, a coarser mesh of k-points changes the gradient by 11%.", "By Löwdin's projections, Ni's d orbitals hold 8.88 electrons, and dxy + dx²−y² − (dxz + dyz)/2 − dz² is 0.00, with z along the axis of Vzz. These counts move charge from anions to cations, so they compare only between sites with like neighbours, and to about 0.03 electron. A positive imbalance makes Vzz more positive, but uneven p orbitals, which aren't counted, often outweigh it.", "At Y and Ag, a coarser mesh of k-points may change the gradient by up to a quarter, or by 0.04 × 10²¹ V/m² where it is small."]}, "run_times": {"this_property": ["Our DFT code, r²SCAN single point with electric field gradients (4 atoms, 11,264 k-points): 19 s on 16 vCPUs (AMD EPYC).", "Our DFT code, r²SCAN single point with electric field gradients (4 atoms, 4,624 k-points): 30 s on 4 vCPUs (AMD EPYC).", "Our DFT code, r²SCAN single point (4 atoms, 2,352 k-points): 23 s on 4 vCPUs (AMD EPYC).", "Together these used 8.6 vCPU-minutes."]}}